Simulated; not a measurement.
{"property": "formation energy and charge levels of a defect in a 2D semiconductor or insulator", "host": "monolayer PtSe₂ (1T)", "formula": "PtSe2", "defect": "an interstitial of H inside the layer", "symbol": "H_i", "series": ["Interstitials in monolayer PtSe₂, with what is put in changing", "Monolayers with H as an interstitial, with the host changing"], "method": "Plane-wave PAW DFT in our DFT code, on a free-standing monolayer that repeats only in its plane, with no symmetry and no vibrations. r²SCAN+rVV10 made 67 rough relaxations in a cell of 36 sites at one k-point, from different sites, remade bonds, random moves and net spins, and from the lowest neutral shapes among 120 relaxations in the learned potential PET-MAD and in another. r²SCAN+rVV10 relaxed the lowest few at each charge in the main cell of 75 sites at Γ, and HSE06, which has no dispersion here, relaxed the lowest few of those, and each charge's shape at the next. r²SCAN+rVV10 also tried HSE06's lowest. rev-vdW-DF2 relaxed only r²SCAN+rVV10's lowest, or failing that HSE06's. Each of these three functionals has its own lattice, which is held. Forces were brought under 0.025 eV/Å. The charges from −2 to +2 were tried. The screened hybrid is a single point on HSE06's structure. It is r²SCAN with a share of exact exchange that follows the sheet's calculated screening, from 6% at short range to 100% at long range. Spin–orbit coupling is only in the values that name it, which are single points with any moment along the normal. Each listed charge's lowest state in the main cell was tested by our DFT code's search for lower electronic states. A charged cell is corrected to a lone defect by our own form of the dielectric-slab correction (after Komsa and others, Phys. Rev. X 4, 031044), with r²SCAN+rVV10's static polarisabilities and the far atoms' potentials.", "lab_check_and_known_error": "This kind missed its lab check for levels, sites and ionisation energies, and passed it for the type of doping. The levels were measured by tunnelling in Mo and W dichalcogenides on substrates, while these sheets are free, and are themselves uncertain by 0.1 to 0.35 eV. With spin–orbit shifts added, HSE06's one-electron levels missed 21 measured depths by 0.30 eV on average (14% of the gap, against a mark of 10%), mostly by being shallower, and ordered 87% of clearly different pairs rightly. Its charge transition levels missed 12 by 0.29 eV (15%), the screened hybrid's by 0.27 (14%), and both ordered only 55% rightly. HSE06 had the measured type of doping in 24 of 26 cases, and the site, shape or spin in 10 of 14, some of them measured on thicker crystals, and two hosts' ionisation energies missed by 3% on average. Before doubtful measurements were set aside those were 25 of 29, 10 of 15 and, for three hosts, 6%. No formation energy was checked against a measurement. In r²SCAN+rVV10, and mostly in Mo and W dichalcogenides, a cell about twice as large moved formation energies and levels by 0.02 eV on average (under 1% of the mean energy or gap), though a shallow carrier's can move by 0.2. In that functional VASP repeated 49 formation energies to 0.02 eV on average (0.7% of their mean size), and 99 levels to under 0.01 eV (0.3% of the gap). In 59 cases from across this kind, a search with three times the starts found an HSE06 state that was over 0.1 eV lower (4% of a typical gap) at 10 of 195 charges, by up to 0.85 eV, though at none in a Mo or W dichalcogenide.", "definitions": "A defect counts as named while its guests stay near their sites and no other atom leaves its own by most of a bond. Other defects of the same atoms, such as swaps, weren't searched in full. Charge transition levels are thermodynamic, between the lowest shapes and spins found at each charge, and include the weakly screened energy of charging a sheet in vacuum. Of the band gaps, only the screened hybrid's and G₀W₀'s have that energy too, so a level just beyond another method's edge (a negative depth) can be inside a free sheet's gap. The screened hybrid's depths can be a few tenths of an eV too large, as its gap is mostly wider than G₀W₀'s and lacks spin–orbit coupling. A substrate or a dielectric would narrow the gap, and make donors and acceptors shallower. A carrier spreads over the cell if its mean weight on the outer half of the atoms is over 60% of that on all. A charge that is only such a carrier isn't counted, and a method that doesn't hold a charge has no value for its levels. A defect that is positive at mid-gap acts as a donor, and one that is negative as an acceptor, while a neutral one may still be a deep trap. There two charges are given where a level lies within 0.1 eV, and a neutral defect's spread carrier counts as given up. The screening length is 2π times the in-plane polarisability. One-electron levels are Kohn–Sham eigenvalues above that method's valence band, aligned by the far atoms with no charge correction. They're among the ten bands on either side of the last filled one, less those that spread over the cell. Without spin or spin–orbit coupling each holds two electrons. HSE06's solid reservoirs have r²SCAN+rVV10's cells, which are scaled to its own minimum unless they hold layers, chains or molecules. In a limit that is rich in one of the host's elements, the monolayer sets the other's, and no further compound is considered. A method in which the monolayer is unstable against its elements has no such limits. Heights count from the bent sheet, and nearest atoms are in Å from the defect's middle, with z along the normal. Moments are Hirshfeld's. A small v is a vacancy.", "notes": ["HSE06 suits metals poorly, so its formation energies that rest on metallic Pt are less sure, though the levels don't rest on that. In HSE06, r²SCAN+rVV10 and rev-vdW-DF2 that metal has a cohesion of about 4.9, 6.1 and 5.9 eV an atom.", "At the charge +2, r²SCAN+rVV10 didn't hold a further hole at the defect.", "At the charge -2, r²SCAN+rVV10 didn't hold a further electron at the defect.", "In HSE06 the charge +1 is stable over less than 0.15 eV, which is within the method's error."], "host_values": {"lattice_constants_Å": {"HSE06": [3.692], "r²SCAN+rVV10": [3.684], "rev-vdW-DF2": [3.719]}, "bonds_in_HSE06_Å": {"Pt–Se": [2.5]}, "band_gap_eV": {"HSE06": 1.98, "screened hybrid": 2.47, "r²SCAN+rVV10": 1.57, "rev-vdW-DF2": 1.3, "r²SCAN+rVV10 with spin–orbit coupling": 1.4, "G₀W₀ from r²SCAN, on HSE06's structure": 2.35}, "valence_band_from_the_vacuum_eV": {"HSE06": -6.13, "screened hybrid": -6.44, "r²SCAN+rVV10": -5.95, "rev-vdW-DF2": -5.86, "r²SCAN+rVV10 with spin–orbit coupling": -5.75}, "static_screening_length_in_r²SCAN+rVV10_Å": 45.9, "formation_energy_eV_per_formula_unit": {"HSE06": -1.55, "r²SCAN+rVV10": -1.06, "rev-vdW-DF2": -0.88}}, "formation_energy_when_neutral_eV": {"from H₂ gas": {"HSE06": 0.97, "r²SCAN+rVV10": 0.93, "rev-vdW-DF2": 0.93}}, "energy_released_as_the_free_neutral_atom_joins_the_sheet_eV": {"HSE06": 1.29, "r²SCAN+rVV10": 1.41, "rev-vdW-DF2": 1.5}, "charge_with_the_Fermi_level_at_mid_gap": {"HSE06": "0", "screened hybrid": "0", "r²SCAN+rVV10": "0", "rev-vdW-DF2": "0"}, "charges_stable_within_the_gap": {"HSE06": [1, 0, -1], "screened hybrid": [1, 0, -1]}, "charge_transition_levels": [{"transition": "(+1/0)", "caution": "Some of these results are doubtful; see the notes after them.", "from_the_vacuum_eV": {"HSE06": -6.1, "screened hybrid": -6.13, "r²SCAN+rVV10": -6.1, "rev-vdW-DF2": -6.06, "r²SCAN+rVV10 with spin–orbit coupling": -6.11}, "above_the_valence_band_eV": {"HSE06": 0.04, "screened hybrid": 0.31, "r²SCAN+rVV10": -0.15, "rev-vdW-DF2": -0.2, "r²SCAN+rVV10 with spin–orbit coupling": -0.36}, "below_the_conduction_band_eV": {"HSE06": 1.94, "screened hybrid": 2.16, "r²SCAN+rVV10": 1.72, "rev-vdW-DF2": 1.5, "r²SCAN+rVV10 with spin–orbit coupling": 1.76}, "notes_on_the_results": {"caution": ["At the charge +1 the same atoms were 0.4 eV lower as another defect, in HSE06, which isn't counted."]}}, {"transition": "(0/-1)", "from_the_vacuum_eV": {"HSE06": -4.76, "screened hybrid": -4.79, "r²SCAN+rVV10": -4.79, "rev-vdW-DF2": -4.87, "r²SCAN+rVV10 with spin–orbit coupling": -4.78}, "above_the_valence_band_eV": {"HSE06": 1.37, "screened hybrid": 1.65, "r²SCAN+rVV10": 1.16, "rev-vdW-DF2": 0.99, "r²SCAN+rVV10 with spin–orbit coupling": 0.97}, "below_the_conduction_band_eV": {"HSE06": 0.61, "screened hybrid": 0.82, "r²SCAN+rVV10": 0.41, "rev-vdW-DF2": 0.31, "r²SCAN+rVV10 with spin–orbit coupling": 0.43}}], "agreement_of_the_methods": "HSE06, r²SCAN+rVV10 and rev-vdW-DF2 agree on the sign of the formation energy from the elements, and span 0.04 eV, or 4% of the largest. HSE06, screened hybrid, r²SCAN+rVV10 and rev-vdW-DF2 agree on its charge at mid-gap. From the vacuum, the 4 functionals' (+1/0) levels span 0.07 eV, or 4% of HSE06's gap. From the vacuum, the 4 functionals' (0/-1) levels span 0.11 eV, or 6% of HSE06's gap.", "states": [{"charge": 1, "method": "HSE06", "net_spin_μB": 0, "structure": "One H lies in the sheet's middle plane, in a hollow, with 2 Se at 1.79 and 1.82 Å and 2 Pt at 1.90 Å.", "Bader_charges_e": ["H +0.09"], "one_electron_levels_in_the_gap_eV": {"HSE06": ["1.79: empty, 60% on Se, 38% on Pt"], "r²SCAN+rVV10 with spin–orbit coupling": ["1.15 (×2): empty", "1.23 (×2): empty", "1.32 (×4): empty"]}, "charge_correction_eV": 0.75, "nearest_atoms": ["H 0.00 0.00 0.02", "Se 0.00 -1.11 1.41", "Se 0.00 1.13 -1.41", "Pt -1.90 0.01 0.00", "Pt 1.90 0.01 0.00", "Se -1.86 -2.13 -1.30", "Se 1.86 -2.13 -1.30", "Se 1.86 2.16 1.30", "Se -1.86 2.16 1.30", "Pt 0.00 -3.19 0.02", "Pt 0.00 3.21 -0.02"]}, {"charge": 0, "method": "HSE06", "net_spin_μB": 1, "structure": "One H lies 0.01 Å beyond the sheet's outer plane of atoms, with 1 Se at 1.57 Å and 1 Pt at 1.85 Å. Of the host's atoms, these have drawn apart: Pt–Se from 2.50 to 3.25 Å. The sheet bends by 0.1 Å across the cell.", "largest_moments_μB": ["Se 0.34", "Pt 0.26", "Se 0.18"], "Bader_charges_e": ["H -0.00"], "one_electron_levels_in_the_gap_eV": {"HSE06": ["0.35: up, filled, 67% on Se, 25% on Pt, 8% on H", "1.44: down, empty, 62% on Se, 30% on Pt, 8% on H"], "r²SCAN+rVV10 with spin–orbit coupling": ["0.22: filled", "0.79: empty"]}, "nearest_atoms": ["H 0.00 0.00 -1.41", "Se -1.33 0.77 -1.75", "Pt 1.07 -0.62 -0.04", "Se 2.90 0.46 -1.32", "Se 1.05 -2.74 -1.32", "Pt -2.77 -0.52 -0.17", "Pt -0.93 2.66 -0.17", "Se 0.90 1.56 1.13", "Se -0.90 -1.56 1.13", "Se 0.98 3.71 -1.40", "Se -2.72 -2.70 -1.40"], "next_states_found": [{"higher_by_eV": {"HSE06": 2.24}, "net_spin_μB": 1, "structure": "One Pt lies 1.41 Å along the normal and 0.28 Å sideways from a site of Pt, with 3 Se at 2.36 (×2) and 2.38 Å. From it, that site's other neighbours are 3 Se at 3.43 and 3.88 (×2) Å. One H lies 0.92 Å along the normal and 0.85 Å sideways from a site of Pt, with 1 Se at 1.49 Å."}]}, {"charge": -1, "method": "HSE06", "net_spin_μB": 0, "structure": "One H lies 1.07 Å from the sheet's middle plane, leaning from its nearest atom, with 1 Pt at 1.63 Å. Of the host's atoms, these have drawn apart: Pt–Se from 2.50 to 3.39 Å.", "Bader_charges_e": ["H +0.08"], "one_electron_levels_in_the_gap_eV": {"HSE06": ["0.63: filled, 71% on Se, 21% on Pt, 9% on H"], "r²SCAN+rVV10 with spin–orbit coupling": ["0.50 (×2): filled"]}, "charge_correction_eV": 0.75, "nearest_atoms": ["H 0.00 0.00 -1.13", "Pt 1.03 -0.60 -0.03", "Se -1.50 0.86 -1.76", "Se 0.83 1.58 1.12", "Se -0.96 -1.51 1.12", "Se 2.85 0.48 -1.30", "Se 1.01 -2.71 -1.30", "Pt -1.01 2.70 -0.16", "Pt -2.85 -0.48 -0.16", "Se 0.91 3.74 -1.40", "Se -2.78 -2.65 -1.39"]}], "run_times": ["r²SCAN+rVV10 single point in our DFT code (36 atoms): 16 s on 4 vCPUs (AMD EPYC).", "r²SCAN+rVV10 rough relaxations of the search, up to eight in turn, in our DFT code, 16 runs (37 atoms): 87 to 1,333 s each on 4 vCPUs (AMD EPYC, Intel Xeon).", "relaxations with a learned potential, and not DFT (37 atoms): 12 s on one shared H100.", "relaxations with the learned potential PET-MAD, and not DFT (37 atoms): 138 s on 16 vCPUs (AMD EPYC).", "r²SCAN+rVV10 single point in our DFT code, 5 runs (75 to 76 atoms): 33 to 63 s each on 16 vCPUs (AMD EPYC).", "r²SCAN+rVV10 relaxation in our DFT code, 8 runs (76 atoms): 90 to 241 s each on 16 vCPUs (AMD EPYC, Intel Xeon).", "HSE06 single point in our DFT code (75 atoms): 195 s on 16 vCPUs (AMD EPYC).", "HSE06 relaxation in our DFT code, 4 runs (76 atoms): 187 to 496 s each on 16 vCPUs (AMD EPYC, Intel Xeon).", "r²SCAN+rVV10 search for a lower electronic state in our DFT code, 4 runs (76 atoms): 211 to 280 s each on 16 vCPUs (Intel Xeon).", "HSE06 search for a lower electronic state in our DFT code, 4 runs (76 atoms): 36 to 44 s each on one H200.", "HSE06 relaxation in our DFT code, 5 runs (76 atoms): 13 to 25 s each on one H200.", "screened hybrid single point in our DFT code (75 atoms): 23 s on one H200.", "screened hybrid single point with a search for a lower electronic state in our DFT code, 3 runs (76 atoms): 36 to 84 s each on one H200.", "rev-vdW-DF2 single point in our DFT code (75 atoms): 33 s on 16 vCPUs (AMD EPYC).", "rev-vdW-DF2 relaxation with a search for a lower electronic state in our DFT code, 3 runs (76 atoms): 46 to 241 s each on 16 vCPUs (AMD EPYC, Intel Xeon).", "r²SCAN+rVV10 spin–orbit single point in our DFT code (75 atoms): 12 s on one H100.", "r²SCAN+rVV10 spin–orbit single point with a search for a lower electronic state in our DFT code, 3 runs (76 atoms): 17 to 27 s each on one H200."]}